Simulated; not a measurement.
{"material": "amorphous Ga₀.₆La₀.₄O₁.₅ on GaN", "family": "amorphous insulators on GaN and silicon carbide", "design": {"channel": "GaN", "host": "Ga", "guest": "La", "share": 0.4, "nitrogen": 0}, "what": "one periodic stack of amorphous Ga₀.₆La₀.₄O₁.₅ and GaN(0001), with two interfaces", "formula": "Ga148La18H18N120O78", "method": "Quenched from the melt with the learned potential PET-MAD, and partly relaxed in r²SCAN with the channel's inner planes held. The barriers use this stack's line-up, HSE06 edges for the channel, and dielectric-dependent PBE0 edges for the vibrating glass. The channel is two mirrored halves, whose backs are capped with hydrogen and face each other across a gap.", "check_against_measurements": {"summary": "Barriers for holes were compared with 18 photoemission values from three groups, mostly of simple oxides on GaN. A change of insulator within one group's values was 0.63 eV off, against 1.03 eV for predicting no change, but among the metal oxides alone it was hardly better than predicting no change. Barriers for electrons failed the same check (1.6 eV off, no better than no change), and oxynitrides, the interface's own dipole and the other properties are unchecked.", "properties": {"barrier for holes": {"bar": "missed, with an error in a change of 0.63 eV, where 0.5 was allowed and predicting no change gives 1.03", "least_change_taken_as_resolved": "0.65 eV"}}, "failed": {"barrier for electrons": "an error in a change of 1.63 eV, against a bar of 0.50 and 1.60 for predicting no change"}}, "known_limit": "Against 12 measured cases on GaN and SiC, ten of this method's conduction edges were within about 0.8 eV, as often high as low. MgO's was about 3 eV too low, and that of an oxide of Al and Ti 1.5 eV too high. So a change in the barrier for electrons between insulators was no better than predicting none.", "caveats": ["By our own rule, a cell is partly crystallised if its cations' strongest Bragg peak is over half a perfect crystal's. Glassy ones have 0.15 to 0.4 of it, and some lie between.", "The hybrid's gaps of these glasses can miss those of real films by about 2 eV either way. Silica's is 9.9 eV against a measured 8.9 (Afanas'ev and Stesmans, 2000), and MgO's barriers on GaN are 2.3 eV for holes and 0.1 for electrons, against a measured 1.2 and 2.8 (Supardan and colleagues, 2019)."], "against_photoemission": "This very pair wasn't compared. In the check's Ga₂O₃ on GaN, the insulator's conduction edge over the channel's valence edge is 0.38 eV below one group's measured value, and the barrier for holes is within 0.1 eV of one group's measured value. This design may miss by another amount.", "quench_ps": 13.8, "partly_crystallised": false, "strongest_bragg_peak_of_the_cations": 0.233, "barriers_ev": {"electrons": 1.422, "holes": 0.619}, "r2scan_gap_at_one_k_point_ev": 2.271, "largest_force_left_ev_angstrom": 0.273, "structure_from_learned_potential": {"lattice_angstrom": [[9.567, 5.524, 0.0], [-9.567, 5.524, 0.0], [0.0, 0.0, 47.217]], "sites_fractional": [["Ga", 0.998, 0.5027, 0.5933], ["Ga", 0.1673, 0.8358, 0.5918], ["Ga", 0.0041, 0.0025, 0.593], ["Ga", 0.1668, 0.3347, 0.5923], ["Ga", 0.336, 0.6685, 0.5956], ["Ga", 0.3361, 0.1727, 0.5933], ["Ga", 0.4995, 0.5002, 0.5948], ["Ga", 0.6683, 0.8356, 0.5927], ["Ga", 0.4938, 0.9951, 0.5931], ["Ga", 0.6685, 0.3342, 0.5951], ["Ga", 0.8341, 0.6661, 0.5934], ["Ga", 0.8375, 0.171, 0.595], ["N", 0.1697, 0.6686, 0.5815], ["N", 0.3318, 0.0031, 0.5798], ["N", 0.1681, 0.1692, 0.5795], ["N", 0.3351, 0.5037, 0.5809], ["N", 0.4989, 0.8317, 0.5801], ["N", 0.5031, 0.337, 0.5809], ["N", 0.6668, 0.6662, 0.5807], ["N", 0.8367, 0.0039, 0.5812], ["N", 0.6654, 0.1637, 0.5818], ["N", 0.8326, 0.4993, 0.5798], ["N", 0.0003, 0.8337, 0.5798], ["N", 0.9998, 0.3372, 0.5801], ["Ga", 0.1675, 0.6664, 0.5392], ["Ga", 0.3334, 0.0009, 0.5386], ["Ga", 0.167, 0.1668, 0.5386], ["Ga", 0.3343, 0.5012, 0.5393], ["Ga", 0.4995, 0.8328, 0.539], ["Ga", 0.5008, 0.3342, 0.5394], ["Ga", 0.6664, 0.666, 0.5393], ["Ga", 0.834, 0.0009, 0.5393], ["Ga", 0.6669, 0.1667, 0.5398], ["Ga", 0.8329, 0.4995, 0.5389], ["Ga", 0.9997, 0.8331, 0.5386], ["Ga", 0.9996, 0.3335, 0.5389], ["N", 0.0, 0.5, 0.5257], ["N", 0.1667, 0.8333, 0.5257], ["N", 0.0, 0.0, 0.5257], ["N", 0.1667, 0.3333, 0.5257], ["N", 0.3333, 0.6667, 0.5257], ["N", 0.3333, 0.1667, 0.5257], ["N", 0.5, 0.5, 0.5257], ["N", 0.6667, 0.8333, 0.5257], ["N", 0.5, 0.0, 0.5257], ["N", 0.6667, 0.3333, 0.5257], ["N", 0.8333, 0.6667, 0.5257], ["N", 0.8333, 0.1667, 0.5257], ["Ga", 0.0, 0.5, 0.4842], ["Ga", 0.1667, 0.8333, 0.4842], ["Ga", 0.0, 0.0, 0.4842], ["Ga", 0.1667, 0.3333, 0.4842], ["Ga", 0.3333, 0.6667, 0.4842], ["Ga", 0.3333, 0.1667, 0.4842], ["Ga", 0.5, 0.5, 0.4842], ["Ga", 0.6667, 0.8333, 0.4842], ["Ga", 0.5, 0.0, 0.4842], ["Ga", 0.6667, 0.3333, 0.4842], ["Ga", 0.8333, 0.6667, 0.4842], ["Ga", 0.8333, 0.1667, 0.4842], ["N", 0.1667, 0.6667, 0.4707], ["N", 0.3333, 1.0, 0.4707], ["N", 0.1667, 0.1667, 0.4707], ["N", 0.3333, 0.5, 0.4707], ["N", 0.5, 0.8333, 0.4707], ["N", 0.5, 0.3333, 0.4707], ["N", 0.6667, 0.6667, 0.4707], ["N", 0.8333, 1.0, 0.4707], ["N", 0.6667, 0.1667, 0.4707], ["N", 0.8333, 0.5, 0.4707], ["N", 0.0, 0.8333, 0.4707], ["N", 1.0, 0.3333, 0.4707], ["Ga", 0.1667, 0.6667, 0.4292], ["Ga", 0.3333, 1.0, 0.4292], ["Ga", 0.1667, 0.1667, 0.4292], ["Ga", 0.3333, 0.5, 0.4292], ["Ga", 0.5, 0.8333, 0.4292], ["Ga", 0.5, 0.3333, 0.4292], ["Ga", 0.6667, 0.6667, 0.4292], ["Ga", 0.8333, 1.0, 0.4292], ["Ga", 0.6667, 0.1667, 0.4292], ["Ga", 0.8333, 0.5, 0.4292], ["Ga", 0.0, 0.8333, 0.4292], ["Ga", 1.0, 0.3333, 0.4292], ["N", 0.0, 0.5, 0.4157], ["N", 0.1667, 0.8333, 0.4157], ["N", 0.0, 0.0, 0.4157], ["N", 0.1667, 0.3333, 0.4157], ["N", 0.3333, 0.6667, 0.4157], ["N", 0.3333, 0.1667, 0.4157], ["N", 0.5, 0.5, 0.4157], ["N", 0.6667, 0.8333, 0.4157], ["N", 0.5, 0.0, 0.4157], ["N", 0.6667, 0.3333, 0.4157], ["N", 0.8333, 0.6667, 0.4157], ["N", 0.8333, 0.1667, 0.4157], ["Ga", 0.0, 0.5, 0.3742], ["Ga", 0.1667, 0.8333, 0.3742], ["Ga", 0.0, 0.0, 0.3742], ["Ga", 0.1667, 0.3333, 0.3742], ["Ga", 0.3333, 0.6667, 0.3742], ["Ga", 0.3333, 0.1667, 0.3742], ["Ga", 0.5, 0.5, 0.3742], ["Ga", 0.6667, 0.8333, 0.3742], ["Ga", 0.5, 0.0, 0.3742], ["Ga", 0.6667, 0.3333, 0.3742], ["Ga", 0.8333, 0.6667, 0.3742], ["Ga", 0.8333, 0.1667, 0.3742], ["N", 0.1667, 0.6667, 0.3606], ["N", 0.3333, 1.0, 0.3606], ["N", 0.1667, 0.1667, 0.3606], ["N", 0.3333, 0.5, 0.3606], ["N", 0.5, 0.8333, 0.3606], ["N", 0.5, 0.3333, 0.3606], ["N", 0.6667, 0.6667, 0.3606], ["N", 0.8333, 1.0, 0.3606], ["N", 0.6667, 0.1667, 0.3606], ["N", 0.8333, 0.5, 0.3606], ["N", 0.0, 0.8333, 0.3606], ["N", 1.0, 0.3333, 0.3606], ["H", 0.3333, 1.0, 0.339], ["H", 0.1667, 0.1667, 0.339], ["H", 0.3333, 0.5, 0.339], ["H", 0.5, 0.8333, 0.339], ["H", 0.6667, 0.6667, 0.339], ["H", 0.6667, 0.1667, 0.339], ["H", 0.8333, 0.5, 0.339], ["H", 0.0, 0.8333, 0.339], ["H", 1.0, 0.3333, 0.339], ["Ga", 0.9948, 0.4934, 0.0002], ["Ga", 0.1624, 0.8274, 0.0002], ["Ga", 0.9983, 0.9961, 0.0024], ["Ga", 0.1645, 0.3329, 0.9998], ["Ga", 0.3337, 0.6644, 0.001], ["Ga", 0.3288, 0.1598, 0.0005], ["Ga", 0.4961, 0.4919, 0.0011], ["Ga", 0.6662, 0.8294, 0.0008], ["Ga", 0.5016, 0.998, 0.0003], ["Ga", 0.6595, 0.3275, 0.9994], ["Ga", 0.8285, 0.6618, 0.0003], ["Ga", 0.835, 0.1646, 0.0016], ["N", 0.1639, 0.6613, 0.0126], ["N", 0.332, 0.9927, 0.0132], ["N", 0.1638, 0.1663, 0.0137], ["N", 0.3309, 0.4977, 0.0141], ["N", 0.4999, 0.831, 0.0136], ["N", 0.4944, 0.3257, 0.0145], ["N", 0.6629, 0.6623, 0.0136], ["N", 0.8309, 0.9962, 0.0142], ["N", 0.6675, 0.164, 0.0134], ["N", 0.8284, 0.4938, 0.0133], ["N", 0.9975, 0.8285, 0.0143], ["N", 0.9987, 0.3317, 0.0141], ["Ga", 0.1663, 0.666, 0.0548], ["Ga", 0.3333, 0.9992, 0.0549], ["Ga", 0.1668, 0.1674, 0.0551], ["Ga", 0.3331, 0.4995, 0.0552], ["Ga", 0.5001, 0.8333, 0.0552], ["Ga", 0.4994, 0.3322, 0.0553], ["Ga", 0.6664, 0.666, 0.0551], ["Ga", 0.8329, 0.9994, 0.0556], ["Ga", 0.6669, 0.1668, 0.055], ["Ga", 0.8323, 0.4988, 0.0548], ["Ga", 0.9998, 0.8323, 0.0554], ["Ga", 0.0004, 0.3336, 0.0554], ["N", 0.0, 0.5, 0.0686], ["N", 0.1667, 0.8333, 0.0686], ["N", 0.0, 0.0, 0.0686], ["N", 0.1667, 0.3333, 0.0686], ["N", 0.3333, 0.6667, 0.0686], ["N", 0.3333, 0.1667, 0.0686], ["N", 0.5, 0.5, 0.0686], ["N", 0.6667, 0.8333, 0.0686], ["N", 0.5, 0.0, 0.0686], ["N", 0.6667, 0.3333, 0.0686], ["N", 0.8333, 0.6667, 0.0686], ["N", 0.8333, 0.1667, 0.0686], ["Ga", 0.0, 0.5, 0.11], ["Ga", 0.1667, 0.8333, 0.11], ["Ga", 0.0, 0.0, 0.11], ["Ga", 0.1667, 0.3333, 0.11], ["Ga", 0.3333, 0.6667, 0.11], ["Ga", 0.3333, 0.1667, 0.11], ["Ga", 0.5, 0.5, 0.11], ["Ga", 0.6667, 0.8333, 0.11], ["Ga", 0.5, 0.0, 0.11], ["Ga", 0.6667, 0.3333, 0.11], ["Ga", 0.8333, 0.6667, 0.11], ["Ga", 0.8333, 0.1667, 0.11], ["N", 0.1667, 0.6667, 0.1236], ["N", 0.3333, 1.0, 0.1236], ["N", 0.1667, 0.1667, 0.1236], ["N", 0.3333, 0.5, 0.1236], ["N", 0.5, 0.8333, 0.1236], ["N", 0.5, 0.3333, 0.1236], ["N", 0.6667, 0.6667, 0.1236], ["N", 0.8333, 1.0, 0.1236], ["N", 0.6667, 0.1667, 0.1236], ["N", 0.8333, 0.5, 0.1236], ["N", 0.0, 0.8333, 0.1236], ["N", 1.0, 0.3333, 0.1236], ["Ga", 0.1667, 0.6667, 0.165], ["Ga", 0.3333, 1.0, 0.165], ["Ga", 0.1667, 0.1667, 0.165], ["Ga", 0.3333, 0.5, 0.165], ["Ga", 0.5, 0.8333, 0.165], ["Ga", 0.5, 0.3333, 0.165], ["Ga", 0.6667, 0.6667, 0.165], ["Ga", 0.8333, 1.0, 0.165], ["Ga", 0.6667, 0.1667, 0.165], ["Ga", 0.8333, 0.5, 0.165], ["Ga", 0.0, 0.8333, 0.165], ["Ga", 1.0, 0.3333, 0.165], ["N", 0.0, 0.5, 0.1786], ["N", 0.1667, 0.8333, 0.1786], ["N", 0.0, 0.0, 0.1786], ["N", 0.1667, 0.3333, 0.1786], ["N", 0.3333, 0.6667, 0.1786], ["N", 0.3333, 0.1667, 0.1786], ["N", 0.5, 0.5, 0.1786], ["N", 0.6667, 0.8333, 0.1786], ["N", 0.5, 0.0, 0.1786], ["N", 0.6667, 0.3333, 0.1786], ["N", 0.8333, 0.6667, 0.1786], ["N", 0.8333, 0.1667, 0.1786], ["Ga", 0.0, 0.5, 0.22], ["Ga", 0.1667, 0.8333, 0.22], ["Ga", 0.0, 0.0, 0.22], ["Ga", 0.1667, 0.3333, 0.22], ["Ga", 0.3333, 0.6667, 0.22], ["Ga", 0.3333, 0.1667, 0.22], ["Ga", 0.5, 0.5, 0.22], ["Ga", 0.6667, 0.8333, 0.22], ["Ga", 0.5, 0.0, 0.22], ["Ga", 0.6667, 0.3333, 0.22], ["Ga", 0.8333, 0.6667, 0.22], ["Ga", 0.8333, 0.1667, 0.22], ["N", 0.1667, 0.6667, 0.2336], ["N", 0.3333, 1.0, 0.2336], ["N", 0.1667, 0.1667, 0.2336], ["N", 0.3333, 0.5, 0.2336], ["N", 0.5, 0.8333, 0.2336], ["N", 0.5, 0.3333, 0.2336], ["N", 0.6667, 0.6667, 0.2336], ["N", 0.8333, 1.0, 0.2336], ["N", 0.6667, 0.1667, 0.2336], ["N", 0.8333, 0.5, 0.2336], ["N", 0.0, 0.8333, 0.2336], ["N", 1.0, 0.3333, 0.2336], ["H", 0.3333, 1.0, 0.2552], ["H", 0.1667, 0.1667, 0.2552], ["H", 0.3333, 0.5, 0.2552], ["H", 0.5, 0.8333, 0.2552], ["H", 0.6667, 0.6667, 0.2552], ["H", 0.6667, 0.1667, 0.2552], ["H", 0.8333, 0.5, 0.2552], ["H", 0.0, 0.8333, 0.2552], ["H", 1.0, 0.3333, 0.2552], ["Ga", 0.9793, 0.3326, 0.9398], ["Ga", 0.667, 0.5648, 0.8409], ["O", 0.9622, 0.8015, 0.8139], ["O", 0.1673, 0.8381, 0.6338], ["O", 0.8714, 0.4056, 0.8678], ["O", 0.2833, 0.9549, 0.7912], ["O", 0.7128, 0.0985, 0.7959], ["La", 0.1305, 0.2826, 0.8025], ["O", 0.1277, 0.8072, 0.9605], ["O", 0.3254, 0.1756, 0.6323], ["Ga", 0.7191, 0.9457, 0.8096], ["Ga", 0.5105, 0.8291, 0.9437], ["O", 0.7537, 0.6882, 0.8699], ["O", 0.5106, 0.136, 0.9078], ["O", 0.3536, 0.0917, 0.7365], ["O", 0.0204, 0.5164, 0.7299], ["O", 0.4193, 0.51, 0.9129], ["O", 0.3641, 0.6728, 0.961], ["O", 0.6722, 0.3345, 0.6336], ["La", 0.3317, 0.4744, 0.8679], ["O", 0.1602, 0.6978, 0.6766], ["Ga", 0.3366, 0.498, 0.7354], ["O", 0.6225, 0.1892, 0.8558], ["O", 0.2137, 0.6744, 0.7764], ["O", 0.2137, 0.0579, 0.6837], ["O", 0.1982, 0.8669, 0.8457], ["La", 0.6961, 0.6344, 0.9169], ["O", 0.6352, 0.4177, 0.9019], ["O", 0.3226, 0.5171, 0.8149], ["La", 0.6382, 0.1322, 0.66], ["Ga", 0.8467, 0.0007, 0.9459], ["O", 0.8494, 0.6642, 0.632], ["O", 0.7216, 0.9925, 0.6871], ["O", 0.8012, 0.6355, 0.7585], ["O", 0.1639, 0.5893, 0.8597], ["O", 0.9824, 0.4857, 0.9597], ["Ga", 0.3369, 0.5015, 0.9468], ["O", 0.0889, 0.3016, 0.852], ["O", 0.4722, 0.4682, 0.9629], ["O", 0.9895, 0.394, 0.7958], ["La", 0.4062, 0.2678, 0.9247], ["O", 0.8357, 0.2891, 0.6918], ["O", 0.4577, 0.9698, 0.6314], ["O", 0.3552, 0.6851, 0.6373], ["O", 0.8071, 0.0071, 0.8441], ["La", 0.9724, 0.6714, 0.8619], ["O", 0.6634, 0.8319, 0.6315], ["O", 0.3891, 0.3915, 0.7153], ["Ga", 0.3457, 0.1287, 0.7749], ["O", 0.798, 0.5246, 0.828], ["O", 0.0234, 0.1304, 0.69], ["O", 0.7265, 0.2928, 0.7531], ["Ga", 0.1855, 0.0105, 0.6456], ["O", 0.9364, 0.6587, 0.9097], ["O", 0.2877, 0.1155, 0.963], ["La", 0.2917, 0.8413, 0.7405], ["O", 0.1629, 0.367, 0.9608], ["La", 0.844, 0.8829, 0.6657], ["Ga", 0.0057, 0.6703, 0.6522], ["Ga", 0.0888, 0.4972, 0.7655], ["O", 0.024, 0.9964, 0.632], ["O", 0.0022, 0.5126, 0.6335], ["Ga", 0.8207, 0.747, 0.7886], ["O", 0.5379, 0.2551, 0.6863], ["O", 0.1899, 0.1479, 0.7731], ["O", 0.4917, 0.4238, 0.8473], ["Ga", 0.3245, 0.8262, 0.6552], ["La", 0.6332, 0.824, 0.7265], ["O", 0.9125, 0.7006, 0.6817], ["La", 0.665, 0.4871, 0.6659], ["La", 0.4048, 0.1877, 0.849], ["O", 0.6786, 0.8464, 0.9603], ["O", 0.2903, 0.2527, 0.8811], ["La", 0.7675, 0.318, 0.8145], ["O", 0.7545, 0.4989, 0.7141], ["O", 0.6006, 0.682, 0.6818], ["Ga", 0.6158, 0.1591, 0.9399], ["Ga", 0.1333, 0.9681, 0.9455], ["O", 0.4038, 0.9436, 0.6875], ["La", 0.0695, 0.0361, 0.7319], ["Ga", 0.8312, 0.3888, 0.7219], ["Ga", 0.1516, 0.5612, 0.6995], ["O", 0.3223, 0.6423, 0.7179], ["O", 0.076, 0.8277, 0.7348], ["Ga", 0.9726, 0.6403, 0.9457], ["O", 0.1569, 0.3403, 0.6307], ["O", 0.6114, 0.2895, 0.9622], ["Ga", 0.1415, 0.9383, 0.8157], ["O", 0.1454, 0.0152, 0.9095], ["O", 0.1722, 0.1057, 0.8307], ["La", 0.671, 0.0111, 0.8802], ["O", 0.116, 0.4059, 0.6808], ["O", 0.6451, 0.6253, 0.8057], ["O", 0.5285, 0.8243, 0.9065], ["O", 0.8562, 0.1151, 0.74], ["Ga", 0.3874, 0.0982, 0.6982], ["O", 0.5429, 0.9562, 0.746], ["O", 0.7861, 0.8889, 0.7795], ["Ga", 0.0356, 0.4111, 0.8725], ["Ga", 0.8777, 0.1511, 0.7019], ["La", 0.2619, 0.3036, 0.6701], ["Ga", 0.5152, 0.6781, 0.6484], ["Ga", 0.8961, 0.7022, 0.7223], ["O", 0.5285, 0.8044, 0.8142], ["Ga", 0.0142, 0.3592, 0.647], ["O", 0.8482, 0.8459, 0.7172], ["O", 0.7785, 0.2344, 0.917], ["O", 0.4992, 0.2684, 0.7925], ["La", 0.0444, 0.0863, 0.8755], ["La", 0.2869, 0.7406, 0.8217], ["O", 0.1783, 0.3985, 0.756], ["Ga", 0.4876, 0.634, 0.7972], ["O", 0.4946, 0.6027, 0.7585], ["O", 0.8696, 0.1671, 0.9621], ["O", 0.8467, 0.0022, 0.9081], ["O", 0.5276, 0.9906, 0.9605], ["Ga", 0.7039, 0.1127, 0.7575], ["O", 0.0791, 0.3676, 0.9073], ["O", 0.8218, 0.645, 0.9617], ["O", 0.488, 0.5058, 0.6347], ["Ga", 0.7017, 0.3064, 0.8887], ["O", 0.8571, 0.1976, 0.6344], ["O", 0.9834, 0.9765, 0.963], ["La", 0.5859, 0.4279, 0.7517]]}, "structure_after_r2scan": {"lattice_angstrom": [[9.567, 5.524, 0.0], [-9.567, 5.524, 0.0], [0.0, 0.0, 47.217]], "sites_fractional": [["Ga", 0.9991, 0.5032, 0.5942], ["Ga", 0.1691, 0.8372, 0.5923], ["Ga", 0.0057, 0.0035, 0.5935], ["Ga", 0.1669, 0.3354, 0.593], ["Ga", 0.3381, 0.6697, 0.5961], ["Ga", 0.3376, 0.1738, 0.5935], ["Ga", 0.5006, 0.5009, 0.595], ["Ga", 0.6699, 0.8364, 0.5931], ["Ga", 0.4966, 0.9969, 0.5936], ["Ga", 0.6693, 0.3345, 0.5955], ["Ga", 0.8359, 0.6673, 0.5936], ["Ga", 0.8387, 0.1725, 0.5955], ["N", 0.1711, 0.6696, 0.5819], ["N", 0.3337, 0.004, 0.58], ["N", 0.1694, 0.1706, 0.5797], ["N", 0.3358, 0.5043, 0.5812], ["N", 0.5007, 0.8329, 0.5802], ["N", 0.5044, 0.338, 0.5808], ["N", 0.6683, 0.6671, 0.5807], ["N", 0.8383, 0.0051, 0.5814], ["N", 0.6671, 0.165, 0.5817], ["N", 0.8341, 0.5, 0.5801], ["N", 0.0022, 0.8349, 0.5798], ["N", 0.0007, 0.3385, 0.5802], ["Ga", 0.1676, 0.6665, 0.5397], ["Ga", 0.3337, 0.001, 0.539], ["Ga", 0.1671, 0.1672, 0.539], ["Ga", 0.3342, 0.5011, 0.5397], ["Ga", 0.4997, 0.8329, 0.5393], ["Ga", 0.5011, 0.3344, 0.5396], ["Ga", 0.6667, 0.6662, 0.5395], ["Ga", 0.8342, 0.0013, 0.5397], ["Ga", 0.6671, 0.1667, 0.54], ["Ga", 0.8331, 0.4996, 0.5393], ["Ga", 0.9999, 0.8333, 0.5389], ["Ga", 0.9996, 0.3338, 0.5393], ["N", 0.0, 0.5, 0.5257], ["N", 0.1667, 0.8333, 0.5257], ["N", 0.0, 0.0, 0.5257], ["N", 0.1667, 0.3333, 0.5257], ["N", 0.3333, 0.6667, 0.5257], ["N", 0.3333, 0.1667, 0.5257], ["N", 0.5, 0.5, 0.5257], ["N", 0.6667, 0.8333, 0.5257], ["N", 0.5, 0.0, 0.5257], ["N", 0.6667, 0.3333, 0.5257], ["N", 0.8333, 0.6667, 0.5257], ["N", 0.8333, 0.1667, 0.5257], ["Ga", 0.0, 0.5, 0.4842], ["Ga", 0.1667, 0.8333, 0.4842], ["Ga", 0.0, 0.0, 0.4842], ["Ga", 0.1667, 0.3333, 0.4842], ["Ga", 0.3333, 0.6667, 0.4842], ["Ga", 0.3333, 0.1667, 0.4842], ["Ga", 0.5, 0.5, 0.4842], ["Ga", 0.6667, 0.8333, 0.4842], ["Ga", 0.5, 0.0, 0.4842], ["Ga", 0.6667, 0.3333, 0.4842], ["Ga", 0.8333, 0.6667, 0.4842], ["Ga", 0.8333, 0.1667, 0.4842], ["N", 0.1667, 0.6667, 0.4707], ["N", 0.3333, 1.0, 0.4707], ["N", 0.1667, 0.1667, 0.4707], ["N", 0.3333, 0.5, 0.4707], ["N", 0.5, 0.8333, 0.4707], ["N", 0.5, 0.3333, 0.4707], ["N", 0.6667, 0.6667, 0.4707], ["N", 0.8333, 1.0, 0.4707], ["N", 0.6667, 0.1667, 0.4707], ["N", 0.8333, 0.5, 0.4707], ["N", 0.0, 0.8333, 0.4707], ["N", 1.0, 0.3333, 0.4707], ["Ga", 0.1667, 0.6667, 0.4292], ["Ga", 0.3333, 1.0, 0.4292], ["Ga", 0.1667, 0.1667, 0.4292], ["Ga", 0.3333, 0.5, 0.4292], ["Ga", 0.5, 0.8333, 0.4292], ["Ga", 0.5, 0.3333, 0.4292], ["Ga", 0.6667, 0.6667, 0.4292], ["Ga", 0.8333, 1.0, 0.4292], ["Ga", 0.6667, 0.1667, 0.4292], ["Ga", 0.8333, 0.5, 0.4292], ["Ga", 0.0, 0.8333, 0.4292], ["Ga", 1.0, 0.3333, 0.4292], ["N", 0.0, 0.5, 0.4157], ["N", 0.1667, 0.8333, 0.4157], ["N", 0.0, 0.0, 0.4157], ["N", 0.1667, 0.3333, 0.4157], ["N", 0.3333, 0.6667, 0.4157], ["N", 0.3333, 0.1667, 0.4157], ["N", 0.5, 0.5, 0.4157], ["N", 0.6667, 0.8333, 0.4157], ["N", 0.5, 0.0, 0.4157], ["N", 0.6667, 0.3333, 0.4157], ["N", 0.8333, 0.6667, 0.4157], ["N", 0.8333, 0.1667, 0.4157], ["Ga", 0.0, 0.5, 0.3742], ["Ga", 0.1667, 0.8333, 0.3742], ["Ga", 0.0, 0.0, 0.3742], ["Ga", 0.1667, 0.3333, 0.3742], ["Ga", 0.3333, 0.6667, 0.3742], ["Ga", 0.3333, 0.1667, 0.3742], ["Ga", 0.5, 0.5, 0.3742], ["Ga", 0.6667, 0.8333, 0.3742], ["Ga", 0.5, 0.0, 0.3742], ["Ga", 0.6667, 0.3333, 0.3742], ["Ga", 0.8333, 0.6667, 0.3742], ["Ga", 0.8333, 0.1667, 0.3742], ["N", 0.1667, 0.6667, 0.3606], ["N", 0.3333, 1.0, 0.3606], ["N", 0.1667, 0.1667, 0.3606], ["N", 0.3333, 0.5, 0.3606], ["N", 0.5, 0.8333, 0.3606], ["N", 0.5, 0.3333, 0.3606], ["N", 0.6667, 0.6667, 0.3606], ["N", 0.8333, 1.0, 0.3606], ["N", 0.6667, 0.1667, 0.3606], ["N", 0.8333, 0.5, 0.3606], ["N", 0.0, 0.8333, 0.3606], ["N", 1.0, 0.3333, 0.3606], ["H", 0.3333, 1.0, 0.339], ["H", 0.1667, 0.1667, 0.339], ["H", 0.3333, 0.5, 0.339], ["H", 0.5, 0.8333, 0.339], ["H", 0.6667, 0.6667, 0.339], ["H", 0.6667, 0.1667, 0.339], ["H", 0.8333, 0.5, 0.339], ["H", 0.0, 0.8333, 0.339], ["H", 1.0, 0.3333, 0.339], ["Ga", 0.9951, 0.4946, 0.0006], ["Ga", 0.1626, 0.8287, 0.9992], ["Ga", 0.9989, 0.9968, 0.001], ["Ga", 0.1667, 0.3349, 0.9999], ["Ga", 0.3338, 0.6663, 0.0011], ["Ga", 0.3258, 0.1579, 0.9993], ["Ga", 0.4972, 0.4953, 0.0014], ["Ga", 0.6664, 0.8305, 0.0005], ["Ga", 0.502, 0.9995, 0.0002], ["Ga", 0.6586, 0.3268, 0.9987], ["Ga", 0.8296, 0.6628, 0.9999], ["Ga", 0.8356, 0.166, 0.0011], ["N", 0.1641, 0.6634, 0.0128], ["N", 0.3318, 0.9938, 0.0129], ["N", 0.1636, 0.1666, 0.0134], ["N", 0.3316, 0.4998, 0.0144], ["N", 0.5007, 0.8326, 0.0137], ["N", 0.4928, 0.3256, 0.0138], ["N", 0.6649, 0.6646, 0.0137], ["N", 0.832, 0.9974, 0.0138], ["N", 0.6682, 0.165, 0.0134], ["N", 0.8274, 0.4936, 0.0132], ["N", 0.9984, 0.8301, 0.0139], ["N", 0.9999, 0.3325, 0.0141], ["Ga", 0.1663, 0.6665, 0.0547], ["Ga", 0.3331, 0.9992, 0.0546], ["Ga", 0.1667, 0.1672, 0.0548], ["Ga", 0.333, 0.4998, 0.0553], ["Ga", 0.5003, 0.8335, 0.0551], ["Ga", 0.499, 0.3319, 0.0548], ["Ga", 0.6667, 0.6665, 0.055], ["Ga", 0.8333, 0.9997, 0.0551], ["Ga", 0.667, 0.167, 0.0548], ["Ga", 0.832, 0.4988, 0.0546], ["Ga", 0.9998, 0.8327, 0.055], ["Ga", 0.0004, 0.3335, 0.0552], ["N", 0.0, 0.5, 0.0686], ["N", 0.1667, 0.8333, 0.0686], ["N", 0.0, 0.0, 0.0686], ["N", 0.1667, 0.3333, 0.0686], ["N", 0.3333, 0.6667, 0.0686], ["N", 0.3333, 0.1667, 0.0686], ["N", 0.5, 0.5, 0.0686], ["N", 0.6667, 0.8333, 0.0686], ["N", 0.5, 0.0, 0.0686], ["N", 0.6667, 0.3333, 0.0686], ["N", 0.8333, 0.6667, 0.0686], ["N", 0.8333, 0.1667, 0.0686], ["Ga", 0.0, 0.5, 0.11], ["Ga", 0.1667, 0.8333, 0.11], ["Ga", 0.0, 0.0, 0.11], ["Ga", 0.1667, 0.3333, 0.11], ["Ga", 0.3333, 0.6667, 0.11], ["Ga", 0.3333, 0.1667, 0.11], ["Ga", 0.5, 0.5, 0.11], ["Ga", 0.6667, 0.8333, 0.11], ["Ga", 0.5, 0.0, 0.11], ["Ga", 0.6667, 0.3333, 0.11], ["Ga", 0.8333, 0.6667, 0.11], ["Ga", 0.8333, 0.1667, 0.11], ["N", 0.1667, 0.6667, 0.1236], ["N", 0.3333, 1.0, 0.1236], ["N", 0.1667, 0.1667, 0.1236], ["N", 0.3333, 0.5, 0.1236], ["N", 0.5, 0.8333, 0.1236], ["N", 0.5, 0.3333, 0.1236], ["N", 0.6667, 0.6667, 0.1236], ["N", 0.8333, 1.0, 0.1236], ["N", 0.6667, 0.1667, 0.1236], ["N", 0.8333, 0.5, 0.1236], ["N", 0.0, 0.8333, 0.1236], ["N", 1.0, 0.3333, 0.1236], ["Ga", 0.1667, 0.6667, 0.165], ["Ga", 0.3333, 1.0, 0.165], ["Ga", 0.1667, 0.1667, 0.165], ["Ga", 0.3333, 0.5, 0.165], ["Ga", 0.5, 0.8333, 0.165], ["Ga", 0.5, 0.3333, 0.165], ["Ga", 0.6667, 0.6667, 0.165], ["Ga", 0.8333, 1.0, 0.165], ["Ga", 0.6667, 0.1667, 0.165], ["Ga", 0.8333, 0.5, 0.165], ["Ga", 0.0, 0.8333, 0.165], ["Ga", 1.0, 0.3333, 0.165], ["N", 0.0, 0.5, 0.1786], ["N", 0.1667, 0.8333, 0.1786], ["N", 0.0, 0.0, 0.1786], ["N", 0.1667, 0.3333, 0.1786], ["N", 0.3333, 0.6667, 0.1786], ["N", 0.3333, 0.1667, 0.1786], ["N", 0.5, 0.5, 0.1786], ["N", 0.6667, 0.8333, 0.1786], ["N", 0.5, 0.0, 0.1786], ["N", 0.6667, 0.3333, 0.1786], ["N", 0.8333, 0.6667, 0.1786], ["N", 0.8333, 0.1667, 0.1786], ["Ga", 0.0, 0.5, 0.22], ["Ga", 0.1667, 0.8333, 0.22], ["Ga", 0.0, 0.0, 0.22], ["Ga", 0.1667, 0.3333, 0.22], ["Ga", 0.3333, 0.6667, 0.22], ["Ga", 0.3333, 0.1667, 0.22], ["Ga", 0.5, 0.5, 0.22], ["Ga", 0.6667, 0.8333, 0.22], ["Ga", 0.5, 0.0, 0.22], ["Ga", 0.6667, 0.3333, 0.22], ["Ga", 0.8333, 0.6667, 0.22], ["Ga", 0.8333, 0.1667, 0.22], ["N", 0.1667, 0.6667, 0.2336], ["N", 0.3333, 1.0, 0.2336], ["N", 0.1667, 0.1667, 0.2336], ["N", 0.3333, 0.5, 0.2336], ["N", 0.5, 0.8333, 0.2336], ["N", 0.5, 0.3333, 0.2336], ["N", 0.6667, 0.6667, 0.2336], ["N", 0.8333, 1.0, 0.2336], ["N", 0.6667, 0.1667, 0.2336], ["N", 0.8333, 0.5, 0.2336], ["N", 0.0, 0.8333, 0.2336], ["N", 1.0, 0.3333, 0.2336], ["H", 0.3333, 1.0, 0.2552], ["H", 0.1667, 0.1667, 0.2552], ["H", 0.3333, 0.5, 0.2552], ["H", 0.5, 0.8333, 0.2552], ["H", 0.6667, 0.6667, 0.2552], ["H", 0.6667, 0.1667, 0.2552], ["H", 0.8333, 0.5, 0.2552], ["H", 0.0, 0.8333, 0.2552], ["H", 1.0, 0.3333, 0.2552], ["Ga", 0.9901, 0.3371, 0.9414], ["Ga", 0.6588, 0.543, 0.8426], ["O", 0.9717, 0.8032, 0.8135], ["O", 0.1738, 0.8423, 0.6339], ["O", 0.8763, 0.4097, 0.867], ["O", 0.2955, 0.9637, 0.7922], ["O", 0.7268, 0.101, 0.7969], ["La", 0.1207, 0.2779, 0.8029], ["O", 0.1284, 0.8078, 0.9598], ["O", 0.3287, 0.1772, 0.6323], ["Ga", 0.7193, 0.939, 0.8097], ["Ga", 0.5087, 0.8324, 0.9435], ["O", 0.7498, 0.6767, 0.8705], ["O", 0.4577, 0.1157, 0.9105], ["O", 0.3541, 0.0964, 0.7372], ["O", 0.0305, 0.522, 0.7303], ["O", 0.4236, 0.5223, 0.9126], ["O", 0.3607, 0.6785, 0.9612], ["O", 0.6704, 0.3331, 0.6339], ["La", 0.3331, 0.451, 0.867], ["O", 0.1696, 0.7028, 0.6767], ["Ga", 0.3361, 0.4993, 0.7374], ["O", 0.618, 0.1861, 0.8578], ["O", 0.2147, 0.6763, 0.7779], ["O", 0.221, 0.0637, 0.684], ["O", 0.2133, 0.8785, 0.8468], ["La", 0.7063, 0.6409, 0.9166], ["O", 0.6362, 0.4122, 0.9044], ["O", 0.3244, 0.5107, 0.8163], ["La", 0.6423, 0.135, 0.6621], ["Ga", 0.8437, 0.0027, 0.9457], ["O", 0.8546, 0.6656, 0.632], ["O", 0.7251, 0.9941, 0.6885], ["O", 0.7967, 0.6311, 0.7582], ["O", 0.1648, 0.5936, 0.8603], ["O", 0.9848, 0.4859, 0.9605], ["Ga", 0.3384, 0.513, 0.946], ["O", 0.0887, 0.3004, 0.8528], ["O", 0.4779, 0.4868, 0.9632], ["O", 0.9799, 0.3941, 0.7961], ["La", 0.4183, 0.2934, 0.9291], ["O", 0.8525, 0.2937, 0.6907], ["O", 0.4669, 0.9748, 0.6319], ["O", 0.3628, 0.6901, 0.6372], ["O", 0.8091, 0.9958, 0.8442], ["La", 0.979, 0.6764, 0.862], ["O", 0.6683, 0.8303, 0.6317], ["O", 0.3782, 0.3885, 0.7156], ["Ga", 0.3534, 0.1368, 0.7763], ["O", 0.8045, 0.5281, 0.8284], ["O", 0.0289, 0.133, 0.6895], ["O", 0.735, 0.2902, 0.7512], ["Ga", 0.1894, 0.0135, 0.6463], ["O", 0.9284, 0.6347, 0.9093], ["O", 0.2765, 0.1125, 0.9616], ["La", 0.3023, 0.8483, 0.743], ["O", 0.1693, 0.3706, 0.9609], ["La", 0.849, 0.8869, 0.6668], ["Ga", 0.0143, 0.6767, 0.653], ["Ga", 0.0875, 0.4997, 0.767], ["O", 0.0272, 0.9964, 0.6322], ["O", 0.003, 0.514, 0.6343], ["Ga", 0.8186, 0.735, 0.7901], ["O", 0.5474, 0.2661, 0.6901], ["O", 0.1903, 0.1442, 0.7756], ["O", 0.4907, 0.3895, 0.8503], ["Ga", 0.3322, 0.8317, 0.6557], ["La", 0.6416, 0.819, 0.7295], ["O", 0.9246, 0.7141, 0.6817], ["La", 0.6766, 0.495, 0.6654], ["La", 0.3773, 0.1317, 0.863], ["O", 0.6763, 0.8486, 0.9603], ["O", 0.2748, 0.2372, 0.8886], ["La", 0.7476, 0.3171, 0.8117], ["O", 0.7742, 0.5053, 0.7123], ["O", 0.6056, 0.6784, 0.6824], ["Ga", 0.591, 0.1489, 0.9375], ["Ga", 0.13, 0.9643, 0.9422], ["O", 0.4114, 0.9522, 0.6875], ["La", 0.0828, 0.0412, 0.732], ["Ga", 0.8457, 0.392, 0.7214], ["Ga", 0.1638, 0.57, 0.7005], ["O", 0.3311, 0.6493, 0.7199], ["O", 0.0845, 0.8302, 0.7356], ["Ga", 0.9759, 0.6391, 0.9452], ["O", 0.1532, 0.3402, 0.6311], ["O", 0.6035, 0.2828, 0.962], ["Ga", 0.1496, 0.9457, 0.8158], ["O", 0.097, 0.9534, 0.9053], ["O", 0.1736, 0.1046, 0.8339], ["La", 0.6685, 0.0077, 0.8786], ["O", 0.1295, 0.4171, 0.6809], ["O", 0.647, 0.6286, 0.81], ["O", 0.5208, 0.8335, 0.9064], ["O", 0.8718, 0.1199, 0.7413], ["Ga", 0.3925, 0.1034, 0.6991], ["O", 0.5555, 0.958, 0.7469], ["O", 0.7791, 0.8751, 0.7798], ["Ga", 0.0398, 0.4155, 0.8725], ["Ga", 0.8836, 0.1496, 0.703], ["La", 0.2656, 0.3086, 0.6703], ["Ga", 0.52, 0.6789, 0.6492], ["Ga", 0.9044, 0.7056, 0.7233], ["O", 0.5278, 0.8021, 0.8148], ["Ga", 0.0129, 0.36, 0.6491], ["O", 0.8581, 0.8512, 0.7179], ["O", 0.7492, 0.2141, 0.9148], ["O", 0.5207, 0.2827, 0.7863], ["La", 0.0306, 0.0771, 0.8751], ["La", 0.2901, 0.7375, 0.823], ["O", 0.1781, 0.4008, 0.7581], ["Ga", 0.4896, 0.628, 0.7984], ["O", 0.4966, 0.5964, 0.7597], ["O", 0.8714, 0.1708, 0.9617], ["O", 0.8385, 0.9984, 0.908], ["O", 0.5231, 0.9905, 0.9608], ["Ga", 0.717, 0.1145, 0.7581], ["O", 0.0733, 0.3673, 0.9078], ["O", 0.8264, 0.6467, 0.9616], ["O", 0.4918, 0.5071, 0.6348], ["Ga", 0.7137, 0.3193, 0.8874], ["O", 0.8564, 0.2, 0.6346], ["O", 0.9833, 0.9791, 0.9616], ["La", 0.5819, 0.4137, 0.745]]}, "definitions": "The barrier for holes is the channel's valence edge less the insulator's, and that for electrons is the insulator's conduction edge less the channel's. By our own rule, the glass's valence edge passes over one filled level for every 20 anions, which in oxides usually puts it 0.2 to 0.7 eV under the highest, and with nitrogen can put it further. Its conduction edge passes over up to as many empty levels that are spread over fewer than ten atoms.", "run_times": ["r²SCAN and HSE06 on the channel's crystal (4 atoms): 11 s on 16 vCPUs (Intel Xeon).", "melt, quench and vibrations of the glass with PET-MAD, 6 runs (105 atoms): 949 to 1,960 s each on 4 vCPUs (AMD EPYC, Intel Xeon).", "r²SCAN relaxation of the glass in the DFT code, 6 runs (105 atoms): 133 to 322 s each on 16 vCPUs (AMD EPYC).", "levels of the glass in the DFT code, once with HSE06 and twice with dielectric-dependent PBE0, 6 runs (105 atoms): 443 to 688 s each on 16 vCPUs (AMD EPYC, Intel Xeon).", "melt and quench of the insulator on the channel with PET-MAD, 10 runs (292 atoms): 711 to 6,301 s each on 16 vCPUs (AMD EPYC, Intel Xeon).", "r²SCAN relaxation of the stack in the DFT code, 10 runs (382 atoms): 344 to 1,364 s each on 16 vCPUs (AMD EPYC, Intel Xeon)."]}